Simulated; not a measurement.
{"series": "A free film of rutile (P4₂/mnm) TiO2 with (110) faces, 6 layers of cations thick, in a 2×1 cell, at its crystal's own lattice, bare, doped with 1 × (a dopant's neutral group) in the cell", "what_changes": "the dopant", "about": "These values are gathered from the members' own records, and the series may have further members that aren't given here. A pair of members is compared in the methods that have both. The methods disagree on it if two put it in opposite orders, each by more than any stated margin, and it's otherwise too close to tell if one is within that margin. Signs are counted likewise. A percentage is null where the mean size is within the margin. Agreement between methods doesn't show that they're right.", "quantities": [{"quantity": "the segregation energy from the middle to the top layer, in eV for each atom of the first-named dopant", "methods_and_checks": ["Single points, in VASP unless another code is named, on r²SCAN+rVV10 structures that the learned potential PET-MAD searched, at 0 K with static nuclei. One-shot HSE06 is HSE06's energy and levels on r²SCAN+rVV10's orbitals, without self-consistency. Each member is in the lowest form that was found to keep its phase and its dopants' depth, and their sites in those needn't be alike. r²SCAN+rVV10's segregation energies, against 4 estimated from annealed surfaces (Y in ZrO2 and Al2O3, Ca in MgO and Mg in Al2O3): 143% off on average (our mark is 50%), and 3 are too large in size; 4 of 4 have the right sign. This missed our marks. Their trends across dopants, and the solution energies, are unchecked. A search with twice the effort, from another seed, found a lower form, by over 0.05 eV a cell, in 3 of 35 of the dopants' depths that keep their phase. The largest gain was 1.05 eV a cell, or 70% of their mean solution energy."], "members": [{"member": "1 N for O and 1 F for O", "r²SCAN+rVV10": -0.435, "r²SCAN": -0.398, "PBEsol": -0.399, "LDA": -0.412, "one-shot HSE06": -0.369}, {"member": "2 N for O and 1 O vacancy", "r²SCAN+rVV10": -0.483, "r²SCAN": -0.436, "PBEsol": -0.389, "LDA": -0.443, "one-shot HSE06": -0.393}, {"member": "1 Ba for Ti and 1 O vacancy", "note": "Its record lists doubts.", "r²SCAN+rVV10": -1.526, "r²SCAN": -1.465, "PBEsol": -1.412, "LDA": -1.731, "one-shot HSE06": -1.568}, {"member": "1 Be for Ti and 1 O vacancy", "r²SCAN+rVV10": -0.737, "r²SCAN": -0.626, "PBEsol": -0.671, "LDA": -0.775, "one-shot HSE06": -0.589}, {"member": "1 Ca for Ti and 1 O vacancy", "note": "Its record lists doubts. With the dopants in the second layer, the O vacancy has ended at or partly at the top face, so the values there include its own segregation.", "r²SCAN+rVV10": -1.487, "r²SCAN": -1.412, "PBEsol": -1.248, "LDA": -1.323, "one-shot HSE06": -1.423}, {"member": "1 Mg for Ti and 1 O vacancy", "r²SCAN+rVV10": -0.507, "r²SCAN": -0.381, "PBEsol": -0.361, "LDA": -0.44, "one-shot HSE06": -0.248}, {"member": "1 Sr for Ti and 1 O vacancy", "note": "Its record lists doubts.", "r²SCAN+rVV10": -1.66, "r²SCAN": -1.499, "PBEsol": -1.377, "LDA": -1.677, "one-shot HSE06": -1.443}, {"member": "1 Zn for Ti and 1 O vacancy", "r²SCAN+rVV10": -0.422, "r²SCAN": -0.322, "PBEsol": -0.265, "LDA": -0.313, "one-shot HSE06": -0.252}, {"member": "1 Al for Ti and 1 F for O", "r²SCAN+rVV10": -0.151, "r²SCAN": -0.112, "PBEsol": -0.113, "LDA": -0.103, "one-shot HSE06": -0.088}, {"member": "1 Al for Ti and 1 interstitial H", "r²SCAN+rVV10": -0.207, "r²SCAN": -0.206, "PBEsol": -0.103, "LDA": -0.048, "one-shot HSE06": -0.217}, {"member": "1 La for Ti and 1 F for O", "r²SCAN+rVV10": -1.918, "r²SCAN": -1.713, "PBEsol": -1.491, "LDA": -1.834, "one-shot HSE06": -1.513}, {"member": "1 La for Ti and 1 interstitial H", "r²SCAN+rVV10": -1.962, "r²SCAN": -1.733, "PBEsol": -1.518, "LDA": -1.918, "one-shot HSE06": -1.515}, {"member": "1 Y for Ti and 1 interstitial H", "r²SCAN+rVV10": -0.681, "r²SCAN": -0.598, "PBEsol": -0.523, "LDA": -0.668, "one-shot HSE06": -0.566}, {"member": "2 Al for Ti and 1 O vacancy", "r²SCAN+rVV10": -0.101, "r²SCAN": -0.083, "PBEsol": -0.035, "LDA": -0.003, "one-shot HSE06": -0.077}, {"member": "2 Dy for Ti and 1 O vacancy", "note": "Its record lists doubts.", "r²SCAN+rVV10": -0.502, "r²SCAN": -0.406, "PBEsol": -0.313, "LDA": -0.472, "one-shot HSE06": -0.37}, {"member": "2 Ga for Ti and 1 O vacancy", "r²SCAN+rVV10": -0.285, "r²SCAN": -0.274, "PBEsol": -0.274, "LDA": -0.253, "one-shot HSE06": -0.294}, {"member": "2 Gd for Ti and 1 O vacancy", "note": "Its record lists doubts.", "r²SCAN+rVV10": -0.492, "r²SCAN": -0.395, "PBEsol": -0.307, "LDA": -0.471, "one-shot HSE06": -0.363}, {"member": "2 In for Ti and 1 O vacancy", "r²SCAN+rVV10": -0.515, "r²SCAN": -0.417, "PBEsol": -0.413, "LDA": -0.494, "one-shot HSE06": -0.346}, {"member": "2 La for Ti and 1 O vacancy", "note": "Its record lists doubts. With the dopants in the middle, the film is 1.3 Å thicker than undoped, so the values that count from there include that swelling, and needn't hold for dilute dopants.", "r²SCAN+rVV10": -0.47, "r²SCAN": -0.304, "PBEsol": -0.254, "LDA": -0.44, "one-shot HSE06": -0.215}, {"member": "2 Lu for Ti and 1 O vacancy", "note": "Its record lists doubts.", "r²SCAN+rVV10": -0.471, "r²SCAN": -0.374, "PBEsol": -0.276, "LDA": -0.425, "one-shot HSE06": -0.336}, {"member": "2 Nd for Ti and 1 O vacancy", "note": "Its record lists doubts. With the dopants in the middle, the film is 1.1 Å thicker than undoped, so the values that count from there include that swelling, and needn't hold for dilute dopants.", "r²SCAN+rVV10": -0.395, "r²SCAN": -0.234, "PBEsol": -0.204, "LDA": -0.394, "one-shot HSE06": -0.167}, {"member": "2 Sc for Ti and 1 O vacancy", "r²SCAN+rVV10": -0.431, "r²SCAN": -0.321, "PBEsol": -0.301, "LDA": -0.477, "one-shot HSE06": -0.268}, {"member": "2 Sm for Ti and 1 O vacancy", "note": "Its record lists doubts. With the dopants in the middle, the film is 1.0 Å thicker than undoped, so the values that count from there include that swelling, and needn't hold for dilute dopants.", "r²SCAN+rVV10": -0.449, "r²SCAN": -0.312, "PBEsol": -0.295, "LDA": -0.54, "one-shot HSE06": -0.32}, {"member": "2 Y for Ti and 1 O vacancy", "note": "Its record lists doubts.", "r²SCAN+rVV10": -0.524, "r²SCAN": -0.428, "PBEsol": -0.338, "LDA": -0.49, "one-shot HSE06": -0.396}, {"member": "1 Ce for Ti", "r²SCAN+rVV10": -0.813, "r²SCAN": -0.734, "PBEsol": -0.644, "LDA": -0.772, "one-shot HSE06": -0.514}, {"member": "1 Ge for Ti", "r²SCAN+rVV10": -0.062, "r²SCAN": -0.067, "PBEsol": -0.069, "LDA": -0.071, "one-shot HSE06": -0.105}, {"member": "1 Hf for Ti", "r²SCAN+rVV10": 0.112, "r²SCAN": 0.101, "PBEsol": 0.1, "LDA": 0.109, "one-shot HSE06": 0.099}, {"member": "1 Si for Ti", "r²SCAN+rVV10": -0.117, "r²SCAN": -0.124, "PBEsol": -0.042, "LDA": -0.038, "one-shot HSE06": -0.139}, {"member": "1 Zr for Ti", "r²SCAN+rVV10": 0.062, "r²SCAN": 0.072, "PBEsol": 0.067, "LDA": 0.046, "one-shot HSE06": 0.1}, {"member": "1 Ta for Ti and 1 N for O", "r²SCAN+rVV10": -0.37, "r²SCAN": -0.358, "PBEsol": -0.344, "LDA": -0.423, "one-shot HSE06": -0.376}], "agreement": {"margin": 0.03, "all methods": {"on_each_member's_sign": {"agree": 29, "disagree": 0, "too_close_to_tell": 1}, "on_each_pair's_order": {"agree": 336, "disagree": 49, "too_close_to_tell": 50}}, "r²SCAN against r²SCAN+rVV10": {"on_each_member's_sign": {"agree": 30, "disagree": 0}, "on_each_pair's_order": {"agree": 380, "disagree": 6, "too_close_to_tell": 49}, "mean_difference": 0.0813, "mean_absolute_difference_as_percent_of_the_mean_size": 13.5, "mean_absolute_difference_in_changes_between_members_as_percent_of_their_mean_size": 12.9}, "PBEsol against r²SCAN+rVV10": {"on_each_member's_sign": {"agree": 30, "disagree": 0}, "on_each_pair's_order": {"agree": 368, "disagree": 18, "too_close_to_tell": 49}, "mean_difference": 0.14, "mean_absolute_difference_as_percent_of_the_mean_size": 23.0, "mean_absolute_difference_in_changes_between_members_as_percent_of_their_mean_size": 21.3}, "LDA against r²SCAN+rVV10": {"on_each_member's_sign": {"agree": 29, "disagree": 0, "too_close_to_tell": 1}, "on_each_pair's_order": {"agree": 373, "disagree": 15, "too_close_to_tell": 47}, "mean_difference": 0.0235, "mean_absolute_difference_as_percent_of_the_mean_size": 9.1, "mean_absolute_difference_in_changes_between_members_as_percent_of_their_mean_size": 13.3}, "one-shot HSE06 against r²SCAN+rVV10": {"on_each_member's_sign": {"agree": 30, "disagree": 0}, "on_each_pair's_order": {"agree": 355, "disagree": 25, "too_close_to_tell": 55}, "mean_difference": 0.124, "mean_absolute_difference_as_percent_of_the_mean_size": 21.9, "mean_absolute_difference_in_changes_between_members_as_percent_of_their_mean_size": 24.6}}}, {"quantity": "the segregation energy from the middle to the second layer, in eV for each atom of the first-named dopant", "methods_and_checks": ["Single points, in VASP unless another code is named, on r²SCAN+rVV10 structures that the learned potential PET-MAD searched, at 0 K with static nuclei. One-shot HSE06 is HSE06's energy and levels on r²SCAN+rVV10's orbitals, without self-consistency. Each member is in the lowest form that was found to keep its phase and its dopants' depth, and their sites in those needn't be alike. r²SCAN+rVV10's segregation energies, against 4 estimated from annealed surfaces (Y in ZrO2 and Al2O3, Ca in MgO and Mg in Al2O3): 143% off on average (our mark is 50%), and 3 are too large in size; 4 of 4 have the right sign. This missed our marks. Their trends across dopants, and the solution energies, are unchecked. A search with twice the effort, from another seed, found a lower form, by over 0.05 eV a cell, in 3 of 35 of the dopants' depths that keep their phase. The largest gain was 1.05 eV a cell, or 70% of their mean solution energy."], "members": [{"member": "1 N for O and 1 F for O", "r²SCAN+rVV10": 0.052, "r²SCAN": 0.052, "PBEsol": 0.051, "LDA": 0.048, "one-shot HSE06": 0.056}, {"member": "2 N for O and 1 O vacancy", "r²SCAN+rVV10": -0.003, "r²SCAN": -0.016, "PBEsol": 0.001, "LDA": 0.043, "one-shot HSE06": -0.02}, {"member": "1 Ba for Ti and 1 O vacancy", "note": "Its record lists doubts.", "r²SCAN+rVV10": -0.721, "r²SCAN": -0.739, "PBEsol": -0.729, "LDA": -0.755, "one-shot HSE06": -0.861}, {"member": "1 Be for Ti and 1 O vacancy", "r²SCAN+rVV10": 0.259, "r²SCAN": 0.26, "PBEsol": 0.245, "LDA": 0.259, "one-shot HSE06": 0.258}, {"member": "1 Ca for Ti and 1 O vacancy", "note": "Its record lists doubts. With the dopants in the second layer, the O vacancy has ended at or partly at the top face, so the values there include its own segregation.", "r²SCAN+rVV10": 0.093, "r²SCAN": 0.02, "PBEsol": -0.041, "LDA": 0.184, "one-shot HSE06": -0.13}, {"member": "1 Mg for Ti and 1 O vacancy", "r²SCAN+rVV10": 0.096, "r²SCAN": 0.073, "PBEsol": 0.076, "LDA": 0.182, "one-shot HSE06": 0.074}, {"member": "1 Sr for Ti and 1 O vacancy", "note": "Its record lists doubts.", "r²SCAN+rVV10": -0.412, "r²SCAN": -0.342, "PBEsol": -0.319, "LDA": -0.328, "one-shot HSE06": -0.308}, {"member": "1 Zn for Ti and 1 O vacancy", "r²SCAN+rVV10": 0.277, "r²SCAN": 0.278, "PBEsol": 0.252, "LDA": 0.273, "one-shot HSE06": 0.28}, {"member": "1 Al for Ti and 1 F for O", "r²SCAN+rVV10": -0.232, "r²SCAN": -0.239, "PBEsol": -0.224, "LDA": -0.159, "one-shot HSE06": -0.205}, {"member": "1 Al for Ti and 1 interstitial H", "r²SCAN+rVV10": -0.173, "r²SCAN": -0.175, "PBEsol": -0.159, "LDA": -0.161, "one-shot HSE06": -0.181}, {"member": "1 La for Ti and 1 F for O", "r²SCAN+rVV10": -0.727, "r²SCAN": -0.559, "PBEsol": -0.488, "LDA": -0.647, "one-shot HSE06": -0.329}, {"member": "1 La for Ti and 1 interstitial H", "r²SCAN+rVV10": -0.816, "r²SCAN": -0.629, "PBEsol": -0.564, "LDA": -0.764, "one-shot HSE06": -0.378}, {"member": "1 Y for Ti and 1 interstitial H", "r²SCAN+rVV10": -0.164, "r²SCAN": -0.198, "PBEsol": -0.166, "LDA": -0.062, "one-shot HSE06": -0.192}, {"member": "2 Al for Ti and 1 O vacancy", "r²SCAN+rVV10": 0.032, "r²SCAN": 0.036, "PBEsol": 0.034, "LDA": 0.028, "one-shot HSE06": 0.038}, {"member": "2 Dy for Ti and 1 O vacancy", "note": "Its record lists doubts.", "r²SCAN+rVV10": -0.233, "r²SCAN": -0.237, "PBEsol": -0.222, "LDA": -0.219, "one-shot HSE06": -0.258}, {"member": "2 Ga for Ti and 1 O vacancy", "r²SCAN+rVV10": 0.045, "r²SCAN": 0.05, "PBEsol": 0.053, "LDA": 0.044, "one-shot HSE06": 0.042}, {"member": "2 Gd for Ti and 1 O vacancy", "note": "Its record lists doubts.", "r²SCAN+rVV10": -0.235, "r²SCAN": -0.251, "PBEsol": -0.234, "LDA": -0.214, "one-shot HSE06": -0.282}, {"member": "2 In for Ti and 1 O vacancy", "r²SCAN+rVV10": -0.161, "r²SCAN": -0.131, "PBEsol": -0.129, "LDA": -0.202, "one-shot HSE06": -0.162}, {"member": "2 La for Ti and 1 O vacancy", "note": "Its record lists doubts. With the dopants in the middle, the film is 1.3 Å thicker than undoped, so the values that count from there include that swelling, and needn't hold for dilute dopants.", "r²SCAN+rVV10": -0.159, "r²SCAN": -0.092, "PBEsol": -0.083, "LDA": -0.144, "one-shot HSE06": -0.047}, {"member": "2 Lu for Ti and 1 O vacancy", "note": "Its record lists doubts.", "r²SCAN+rVV10": -0.229, "r²SCAN": -0.223, "PBEsol": -0.208, "LDA": -0.214, "one-shot HSE06": -0.232}, {"member": "2 Nd for Ti and 1 O vacancy", "note": "Its record lists doubts. With the dopants in the middle, the film is 1.1 Å thicker than undoped, so the values that count from there include that swelling, and needn't hold for dilute dopants.", "r²SCAN+rVV10": -0.106, "r²SCAN": -0.002, "PBEsol": -0.018, "LDA": -0.15, "one-shot HSE06": 0.053}, {"member": "2 Sc for Ti and 1 O vacancy", "r²SCAN+rVV10": -0.227, "r²SCAN": -0.196, "PBEsol": -0.197, "LDA": -0.268, "one-shot HSE06": -0.228}, {"member": "2 Sm for Ti and 1 O vacancy", "note": "Its record lists doubts. With the dopants in the middle, the film is 1.0 Å thicker than undoped, so the values that count from there include that swelling, and needn't hold for dilute dopants.", "r²SCAN+rVV10": -0.225, "r²SCAN": -0.206, "PBEsol": -0.248, "LDA": -0.299, "one-shot HSE06": -0.27}, {"member": "2 Y for Ti and 1 O vacancy", "note": "Its record lists doubts.", "r²SCAN+rVV10": -0.234, "r²SCAN": -0.247, "PBEsol": -0.229, "LDA": -0.208, "one-shot HSE06": -0.277}, {"member": "1 Ce for Ti", "r²SCAN+rVV10": -0.089, "r²SCAN": -0.085, "PBEsol": -0.065, "LDA": -0.07, "one-shot HSE06": -0.085}, {"member": "1 Ge for Ti", "r²SCAN+rVV10": -0.017, "r²SCAN": -0.015, "PBEsol": -0.011, "LDA": -0.018, "one-shot HSE06": -0.014}, {"member": "1 Hf for Ti", "r²SCAN+rVV10": -0.039, "r²SCAN": -0.042, "PBEsol": -0.036, "LDA": -0.027, "one-shot HSE06": -0.042}, {"member": "1 Si for Ti", "r²SCAN+rVV10": -0.072, "r²SCAN": -0.064, "PBEsol": -0.059, "LDA": -0.077, "one-shot HSE06": -0.061}, {"member": "1 Zr for Ti", "r²SCAN+rVV10": -0.048, "r²SCAN": -0.051, "PBEsol": -0.04, "LDA": -0.027, "one-shot HSE06": -0.045}, {"member": "1 Ta for Ti and 1 N for O", "r²SCAN+rVV10": -0.123, "r²SCAN": -0.113, "PBEsol": -0.114, "LDA": -0.151, "one-shot HSE06": -0.121}], "agreement": {"margin": 0.03, "all methods": {"on_each_member's_sign": {"agree": 23, "disagree": 2, "too_close_to_tell": 5}, "on_each_pair's_order": {"agree": 330, "disagree": 34, "too_close_to_tell": 71}}, "r²SCAN against r²SCAN+rVV10": {"on_each_member's_sign": {"agree": 26, "disagree": 0, "too_close_to_tell": 4}, "on_each_pair's_order": {"agree": 372, "disagree": 5, "too_close_to_tell": 58}, "mean_difference": 0.0169, "mean_absolute_difference_as_percent_of_the_mean_size": 14.7, "mean_absolute_difference_in_changes_between_members_as_percent_of_their_mean_size": 19.1}, "PBEsol against r²SCAN+rVV10": {"on_each_member's_sign": {"agree": 26, "disagree": 1, "too_close_to_tell": 3}, "on_each_pair's_order": {"agree": 369, "disagree": 7, "too_close_to_tell": 59}, "mean_difference": 0.024, "mean_absolute_difference_as_percent_of_the_mean_size": 18.6, "mean_absolute_difference_in_changes_between_members_as_percent_of_their_mean_size": 23.7}, "LDA against r²SCAN+rVV10": {"on_each_member's_sign": {"agree": 25, "disagree": 0, "too_close_to_tell": 5}, "on_each_pair's_order": {"agree": 372, "disagree": 3, "too_close_to_tell": 60}, "mean_difference": 0.0163, "mean_absolute_difference_as_percent_of_the_mean_size": 16.7, "mean_absolute_difference_in_changes_between_members_as_percent_of_their_mean_size": 18.7}, "one-shot HSE06 against r²SCAN+rVV10": {"on_each_member's_sign": {"agree": 26, "disagree": 2, "too_close_to_tell": 2}, "on_each_pair's_order": {"agree": 359, "disagree": 19, "too_close_to_tell": 57}, "mean_difference": 0.0221, "mean_absolute_difference_as_percent_of_the_mean_size": 29.9, "mean_absolute_difference_in_changes_between_members_as_percent_of_their_mean_size": 41.0}}}, {"quantity": "the segregation energy from the second to the top layer, in eV for each atom of the first-named dopant", "methods_and_checks": ["Single points, in VASP unless another code is named, on r²SCAN+rVV10 structures that the learned potential PET-MAD searched, at 0 K with static nuclei. One-shot HSE06 is HSE06's energy and levels on r²SCAN+rVV10's orbitals, without self-consistency. Each member is in the lowest form that was found to keep its phase and its dopants' depth, and their sites in those needn't be alike. r²SCAN+rVV10's segregation energies, against 4 estimated from annealed surfaces (Y in ZrO2 and Al2O3, Ca in MgO and Mg in Al2O3): 143% off on average (our mark is 50%), and 3 are too large in size; 4 of 4 have the right sign. This missed our marks. Their trends across dopants, and the solution energies, are unchecked. A search with twice the effort, from another seed, found a lower form, by over 0.05 eV a cell, in 3 of 35 of the dopants' depths that keep their phase. The largest gain was 1.05 eV a cell, or 70% of their mean solution energy."], "members": [{"member": "1 N for O and 1 F for O", "r²SCAN+rVV10": -0.487, "r²SCAN": -0.45, "PBEsol": -0.449, "LDA": -0.46, "one-shot HSE06": -0.425}, {"member": "2 N for O and 1 O vacancy", "r²SCAN+rVV10": -0.48, "r²SCAN": -0.42, "PBEsol": -0.39, "LDA": -0.486, "one-shot HSE06": -0.373}, {"member": "1 Ba for Ti and 1 O vacancy", "note": "Its record lists doubts.", "r²SCAN+rVV10": -0.805, "r²SCAN": -0.726, "PBEsol": -0.683, "LDA": -0.976, "one-shot HSE06": -0.707}, {"member": "1 Be for Ti and 1 O vacancy", "r²SCAN+rVV10": -0.996, "r²SCAN": -0.886, "PBEsol": -0.915, "LDA": -1.035, "one-shot HSE06": -0.847}, {"member": "1 Ca for Ti and 1 O vacancy", "note": "Its record lists doubts. With the dopants in the second layer, the O vacancy has ended at or partly at the top face, so the values there include its own segregation.", "r²SCAN+rVV10": -1.58, "r²SCAN": -1.433, "PBEsol": -1.208, "LDA": -1.507, "one-shot HSE06": -1.293}, {"member": "1 Mg for Ti and 1 O vacancy", "r²SCAN+rVV10": -0.602, "r²SCAN": -0.454, "PBEsol": -0.437, "LDA": -0.622, "one-shot HSE06": -0.323}, {"member": "1 Sr for Ti and 1 O vacancy", "note": "Its record lists doubts.", "r²SCAN+rVV10": -1.248, "r²SCAN": -1.157, "PBEsol": -1.058, "LDA": -1.349, "one-shot HSE06": -1.134}, {"member": "1 Zn for Ti and 1 O vacancy", "r²SCAN+rVV10": -0.699, "r²SCAN": -0.6, "PBEsol": -0.518, "LDA": -0.586, "one-shot HSE06": -0.531}, {"member": "1 Al for Ti and 1 F for O", "r²SCAN+rVV10": 0.081, "r²SCAN": 0.127, "PBEsol": 0.11, "LDA": 0.057, "one-shot HSE06": 0.118}, {"member": "1 Al for Ti and 1 interstitial H", "r²SCAN+rVV10": -0.033, "r²SCAN": -0.031, "PBEsol": 0.057, "LDA": 0.113, "one-shot HSE06": -0.036}, {"member": "1 La for Ti and 1 F for O", "r²SCAN+rVV10": -1.191, "r²SCAN": -1.154, "PBEsol": -1.003, "LDA": -1.187, "one-shot HSE06": -1.184}, {"member": "1 La for Ti and 1 interstitial H", "r²SCAN+rVV10": -1.146, "r²SCAN": -1.104, "PBEsol": -0.954, "LDA": -1.154, "one-shot HSE06": -1.137}, {"member": "1 Y for Ti and 1 interstitial H", "r²SCAN+rVV10": -0.517, "r²SCAN": -0.401, "PBEsol": -0.357, "LDA": -0.606, "one-shot HSE06": -0.374}, {"member": "2 Al for Ti and 1 O vacancy", "r²SCAN+rVV10": -0.133, "r²SCAN": -0.119, "PBEsol": -0.07, "LDA": -0.031, "one-shot HSE06": -0.115}, {"member": "2 Dy for Ti and 1 O vacancy", "note": "Its record lists doubts.", "r²SCAN+rVV10": -0.269, "r²SCAN": -0.169, "PBEsol": -0.09, "LDA": -0.253, "one-shot HSE06": -0.112}, {"member": "2 Ga for Ti and 1 O vacancy", "r²SCAN+rVV10": -0.33, "r²SCAN": -0.323, "PBEsol": -0.327, "LDA": -0.297, "one-shot HSE06": -0.336}, {"member": "2 Gd for Ti and 1 O vacancy", "note": "Its record lists doubts.", "r²SCAN+rVV10": -0.257, "r²SCAN": -0.144, "PBEsol": -0.074, "LDA": -0.257, "one-shot HSE06": -0.08}, {"member": "2 In for Ti and 1 O vacancy", "r²SCAN+rVV10": -0.354, "r²SCAN": -0.286, "PBEsol": -0.285, "LDA": -0.291, "one-shot HSE06": -0.184}, {"member": "2 La for Ti and 1 O vacancy", "note": "Its record lists doubts. With the dopants in the middle, the film is 1.3 Å thicker than undoped, so the values that count from there include that swelling, and needn't hold for dilute dopants.", "r²SCAN+rVV10": -0.311, "r²SCAN": -0.212, "PBEsol": -0.171, "LDA": -0.296, "one-shot HSE06": -0.168}, {"member": "2 Lu for Ti and 1 O vacancy", "note": "Its record lists doubts.", "r²SCAN+rVV10": -0.243, "r²SCAN": -0.152, "PBEsol": -0.068, "LDA": -0.211, "one-shot HSE06": -0.104}, {"member": "2 Nd for Ti and 1 O vacancy", "note": "Its record lists doubts. With the dopants in the middle, the film is 1.1 Å thicker than undoped, so the values that count from there include that swelling, and needn't hold for dilute dopants.", "r²SCAN+rVV10": -0.289, "r²SCAN": -0.232, "PBEsol": -0.186, "LDA": -0.244, "one-shot HSE06": -0.221}, {"member": "2 Sc for Ti and 1 O vacancy", "r²SCAN+rVV10": -0.204, "r²SCAN": -0.124, "PBEsol": -0.104, "LDA": -0.209, "one-shot HSE06": -0.04}, {"member": "2 Sm for Ti and 1 O vacancy", "note": "Its record lists doubts. With the dopants in the middle, the film is 1.0 Å thicker than undoped, so the values that count from there include that swelling, and needn't hold for dilute dopants.", "r²SCAN+rVV10": -0.224, "r²SCAN": -0.106, "PBEsol": -0.047, "LDA": -0.24, "one-shot HSE06": -0.05}, {"member": "2 Y for Ti and 1 O vacancy", "note": "Its record lists doubts.", "r²SCAN+rVV10": -0.29, "r²SCAN": -0.181, "PBEsol": -0.108, "LDA": -0.282, "one-shot HSE06": -0.119}, {"member": "1 Ce for Ti", "r²SCAN+rVV10": -0.723, "r²SCAN": -0.649, "PBEsol": -0.579, "LDA": -0.702, "one-shot HSE06": -0.43}, {"member": "1 Ge for Ti", "r²SCAN+rVV10": -0.045, "r²SCAN": -0.052, "PBEsol": -0.058, "LDA": -0.053, "one-shot HSE06": -0.092}, {"member": "1 Hf for Ti", "r²SCAN+rVV10": 0.151, "r²SCAN": 0.143, "PBEsol": 0.136, "LDA": 0.136, "one-shot HSE06": 0.141}, {"member": "1 Si for Ti", "r²SCAN+rVV10": -0.045, "r²SCAN": -0.06, "PBEsol": 0.017, "LDA": 0.039, "one-shot HSE06": -0.079}, {"member": "1 Zr for Ti", "r²SCAN+rVV10": 0.11, "r²SCAN": 0.123, "PBEsol": 0.107, "LDA": 0.073, "one-shot HSE06": 0.146}, {"member": "1 Ta for Ti and 1 N for O", "r²SCAN+rVV10": -0.247, "r²SCAN": -0.244, "PBEsol": -0.23, "LDA": -0.272, "one-shot HSE06": -0.255}], "agreement": {"margin": 0.03, "all methods": {"on_each_member's_sign": {"agree": 28, "disagree": 2}, "on_each_pair's_order": {"agree": 357, "disagree": 25, "too_close_to_tell": 53}}, "r²SCAN against r²SCAN+rVV10": {"on_each_member's_sign": {"agree": 30, "disagree": 0}, "on_each_pair's_order": {"agree": 398, "disagree": 2, "too_close_to_tell": 35}, "mean_difference": 0.0643, "mean_absolute_difference_as_percent_of_the_mean_size": 14.1, "mean_absolute_difference_in_changes_between_members_as_percent_of_their_mean_size": 11.6}, "PBEsol against r²SCAN+rVV10": {"on_each_member's_sign": {"agree": 28, "disagree": 1, "too_close_to_tell": 1}, "on_each_pair's_order": {"agree": 391, "disagree": 5, "too_close_to_tell": 39}, "mean_difference": 0.115, "mean_absolute_difference_as_percent_of_the_mean_size": 25.0, "mean_absolute_difference_in_changes_between_members_as_percent_of_their_mean_size": 19.5}, "LDA against r²SCAN+rVV10": {"on_each_member's_sign": {"agree": 28, "disagree": 2}, "on_each_pair's_order": {"agree": 390, "disagree": 3, "too_close_to_tell": 42}, "mean_difference": 0.00727, "mean_absolute_difference_as_percent_of_the_mean_size": 9.6, "mean_absolute_difference_in_changes_between_members_as_percent_of_their_mean_size": 14.5}, "one-shot HSE06 against r²SCAN+rVV10": {"on_each_member's_sign": {"agree": 30, "disagree": 0}, "on_each_pair's_order": {"agree": 375, "disagree": 15, "too_close_to_tell": 45}, "mean_difference": 0.102, "mean_absolute_difference_as_percent_of_the_mean_size": 23.3, "mean_absolute_difference_in_changes_between_members_as_percent_of_their_mean_size": 22.8}}}, {"quantity": "the change in the top's vacuum level over the bottom's, with the dopants in the top layer, in eV", "methods_and_checks": ["Single points, in VASP unless another code is named, on r²SCAN+rVV10 structures that the learned potential PET-MAD searched, at 0 K with static nuclei. One-shot HSE06 is HSE06's energy and levels on r²SCAN+rVV10's orbitals, without self-consistency. Each member is in the lowest form that was found to keep its phase and its dopants' depth, and their sites in those needn't be alike. It hasn't been checked against measurements. A search with twice the effort, from another seed, found a lower form, by over 0.05 eV a cell, in 3 of 35 of the dopants' depths that keep their phase. The largest gain was 1.05 eV a cell, or 70% of their mean solution energy. A doped film often has several nearly tied forms, and which is lowest can change the vacuum's step by 1 eV, or as much as its whole size."], "members": [{"member": "1 N for O and 1 F for O", "r²SCAN+rVV10": -0.3, "r²SCAN": -0.29, "PBEsol": -0.25, "LDA": -0.25}, {"member": "2 N for O and 1 O vacancy", "r²SCAN+rVV10": -0.8, "r²SCAN": -0.8, "PBEsol": -0.72, "LDA": -0.71}, {"member": "1 Ba for Ti and 1 O vacancy", "note": "Its record lists doubts.", "r²SCAN+rVV10": -1.28, "r²SCAN": -1.28, "PBEsol": -1.2, "LDA": -1.16}, {"member": "1 Be for Ti and 1 O vacancy", "r²SCAN+rVV10": 0.1, "r²SCAN": 0.1, "PBEsol": 0.09, "LDA": 0.09}, {"member": "1 Ca for Ti and 1 O vacancy", "note": "Its record lists doubts. With the dopants in the second layer, the O vacancy has ended at or partly at the top face, so the values there include its own segregation.", "r²SCAN+rVV10": -1.03, "r²SCAN": -1.03, "PBEsol": -0.96, "LDA": -0.95}, {"member": "1 Mg for Ti and 1 O vacancy", "r²SCAN+rVV10": -0.57, "r²SCAN": -0.57, "PBEsol": -0.55, "LDA": -0.54}, {"member": "1 Sr for Ti and 1 O vacancy", "note": "Its record lists doubts.", "r²SCAN+rVV10": -1.15, "r²SCAN": -1.15, "PBEsol": -1.08, "LDA": -1.07}, {"member": "1 Zn for Ti and 1 O vacancy", "r²SCAN+rVV10": -0.37, "r²SCAN": -0.37, "PBEsol": -0.34, "LDA": -0.34}, {"member": "1 Al for Ti and 1 F for O", "r²SCAN+rVV10": -0.08, "r²SCAN": -0.08, "PBEsol": -0.07, "LDA": -0.07}, {"member": "1 Al for Ti and 1 interstitial H", "r²SCAN+rVV10": -0.87, "r²SCAN": -0.87, "PBEsol": -0.85, "LDA": -0.87}, {"member": "1 La for Ti and 1 F for O", "r²SCAN+rVV10": -2.63, "r²SCAN": -2.64, "PBEsol": -2.54, "LDA": -2.56}, {"member": "1 La for Ti and 1 interstitial H", "r²SCAN+rVV10": -2.71, "r²SCAN": -2.72, "PBEsol": -2.6, "LDA": -2.62}, {"member": "1 Y for Ti and 1 interstitial H", "r²SCAN+rVV10": -1.24, "r²SCAN": -1.24, "PBEsol": -1.2, "LDA": -1.21}, {"member": "2 Al for Ti and 1 O vacancy", "r²SCAN+rVV10": -0.4, "r²SCAN": -0.4, "PBEsol": -0.39, "LDA": -0.4}, {"member": "2 Dy for Ti and 1 O vacancy", "note": "Its record lists doubts.", "r²SCAN+rVV10": -0.5, "r²SCAN": -0.51, "PBEsol": -0.49, "LDA": -0.49}, {"member": "2 Ga for Ti and 1 O vacancy", "r²SCAN+rVV10": -0.34, "r²SCAN": -0.34, "PBEsol": -0.33, "LDA": -0.33}, {"member": "2 Gd for Ti and 1 O vacancy", "note": "Its record lists doubts.", "r²SCAN+rVV10": -0.48, "r²SCAN": -0.49, "PBEsol": -0.47, "LDA": -0.47}, {"member": "2 In for Ti and 1 O vacancy", "r²SCAN+rVV10": -0.47, "r²SCAN": -0.47, "PBEsol": -0.43, "LDA": -0.42}, {"member": "2 La for Ti and 1 O vacancy", "note": "Its record lists doubts. With the dopants in the middle, the film is 1.3 Å thicker than undoped, so the values that count from there include that swelling, and needn't hold for dilute dopants.", "r²SCAN+rVV10": -0.23, "r²SCAN": -0.23, "PBEsol": -0.24, "LDA": -0.25}, {"member": "2 Lu for Ti and 1 O vacancy", "note": "Its record lists doubts.", "r²SCAN+rVV10": -0.55, "r²SCAN": -0.55, "PBEsol": -0.53, "LDA": -0.52}, {"member": "2 Nd for Ti and 1 O vacancy", "note": "Its record lists doubts. With the dopants in the middle, the film is 1.1 Å thicker than undoped, so the values that count from there include that swelling, and needn't hold for dilute dopants.", "r²SCAN+rVV10": 0.08, "r²SCAN": 0.08, "PBEsol": 0.06, "LDA": 0.05}, {"member": "2 Sc for Ti and 1 O vacancy", "r²SCAN+rVV10": -0.67, "r²SCAN": -0.67, "PBEsol": -0.63, "LDA": -0.62}, {"member": "2 Sm for Ti and 1 O vacancy", "note": "Its record lists doubts. With the dopants in the middle, the film is 1.0 Å thicker than undoped, so the values that count from there include that swelling, and needn't hold for dilute dopants.", "r²SCAN+rVV10": -0.39, "r²SCAN": -0.39, "PBEsol": -0.39, "LDA": -0.38}, {"member": "2 Y for Ti and 1 O vacancy", "note": "Its record lists doubts.", "r²SCAN+rVV10": -0.58, "r²SCAN": -0.59, "PBEsol": -0.57, "LDA": -0.57}, {"member": "1 Ce for Ti", "r²SCAN+rVV10": -1.77, "r²SCAN": -1.78, "PBEsol": -1.66, "LDA": -1.66}, {"member": "1 Ge for Ti", "r²SCAN+rVV10": 0.02, "r²SCAN": 0.02, "PBEsol": 0.02, "LDA": 0.02}, {"member": "1 Hf for Ti", "r²SCAN+rVV10": 0.22, "r²SCAN": 0.22, "PBEsol": 0.2, "LDA": 0.19}, {"member": "1 Si for Ti", "r²SCAN+rVV10": 0.1, "r²SCAN": 0.1, "PBEsol": 0.1, "LDA": 0.09}, {"member": "1 Zr for Ti", "r²SCAN+rVV10": -0.33, "r²SCAN": -0.33, "PBEsol": -0.32, "LDA": -0.32}, {"member": "1 Ta for Ti and 1 N for O", "r²SCAN+rVV10": -0.28, "r²SCAN": -0.28, "PBEsol": -0.24, "LDA": -0.25}], "agreement": {"margin": 0.05, "all methods": {"on_each_member's_sign": {"agree": 28, "disagree": 0, "too_close_to_tell": 2}, "on_each_pair's_order": {"agree": 405, "disagree": 0, "too_close_to_tell": 30}}, "r²SCAN against r²SCAN+rVV10": {"on_each_member's_sign": {"agree": 29, "disagree": 0, "too_close_to_tell": 1}, "on_each_pair's_order": {"agree": 412, "disagree": 0, "too_close_to_tell": 23}, "mean_difference": -0.00167, "mean_absolute_difference_as_percent_of_the_mean_size": 0.3, "mean_absolute_difference_in_changes_between_members_as_percent_of_their_mean_size": 0.5}, "PBEsol against r²SCAN+rVV10": {"on_each_member's_sign": {"agree": 29, "disagree": 0, "too_close_to_tell": 1}, "on_each_pair's_order": {"agree": 408, "disagree": 0, "too_close_to_tell": 27}, "mean_difference": 0.0307, "mean_absolute_difference_as_percent_of_the_mean_size": 5.1, "mean_absolute_difference_in_changes_between_members_as_percent_of_their_mean_size": 5.6}, "LDA against r²SCAN+rVV10": {"on_each_member's_sign": {"agree": 28, "disagree": 0, "too_close_to_tell": 2}, "on_each_pair's_order": {"agree": 405, "disagree": 0, "too_close_to_tell": 30}, "mean_difference": 0.0303, "mean_absolute_difference_as_percent_of_the_mean_size": 5.4, "mean_absolute_difference_in_changes_between_members_as_percent_of_their_mean_size": 6.2}}}, {"quantity": "the solution energy in the middle, against the dopants' and the host's own compounds, in eV for each atom of the first-named dopant", "methods_and_checks": ["Single points, in VASP unless another code is named, on r²SCAN+rVV10 structures that the learned potential PET-MAD searched, at 0 K with static nuclei. One-shot HSE06 is HSE06's energy and levels on r²SCAN+rVV10's orbitals, without self-consistency. Each member is in the lowest form that was found to keep its phase and its dopants' depth, and their sites in those needn't be alike. r²SCAN+rVV10's segregation energies, against 4 estimated from annealed surfaces (Y in ZrO2 and Al2O3, Ca in MgO and Mg in Al2O3): 143% off on average (our mark is 50%), and 3 are too large in size; 4 of 4 have the right sign. This missed our marks. Their trends across dopants, and the solution energies, are unchecked. A search with twice the effort, from another seed, found a lower form, by over 0.05 eV a cell, in 3 of 35 of the dopants' depths that keep their phase. The largest gain was 1.05 eV a cell, or 70% of their mean solution energy."], "members": [{"member": "1 Ba for Ti and 1 O vacancy", "note": "Its record lists doubts.", "r²SCAN+rVV10": 1.017, "r²SCAN": 0.996, "PBEsol": 0.797, "LDA": 0.875, "one-shot HSE06": 1.024}, {"member": "1 Be for Ti and 1 O vacancy", "r²SCAN+rVV10": 2.088, "r²SCAN": 1.916, "PBEsol": 1.84, "LDA": 2.049, "one-shot HSE06": 1.81}, {"member": "1 Ca for Ti and 1 O vacancy", "note": "Its record lists doubts. With the dopants in the second layer, the O vacancy has ended at or partly at the top face, so the values there include its own segregation.", "r²SCAN+rVV10": 1.58, "r²SCAN": 1.498, "PBEsol": 1.311, "LDA": 1.363, "one-shot HSE06": 1.416}, {"member": "1 Mg for Ti and 1 O vacancy", "r²SCAN+rVV10": 1.622, "r²SCAN": 1.501, "PBEsol": 1.407, "LDA": 1.472, "one-shot HSE06": 1.384}, {"member": "1 Sr for Ti and 1 O vacancy", "note": "Its record lists doubts.", "r²SCAN+rVV10": 1.161, "r²SCAN": 1.017, "PBEsol": 0.856, "LDA": 1.021, "one-shot HSE06": 0.889}, {"member": "1 Zn for Ti and 1 O vacancy", "r²SCAN+rVV10": 1.673, "r²SCAN": 1.603, "PBEsol": 1.503, "LDA": 1.507, "one-shot HSE06": 1.573}, {"member": "2 Al for Ti and 1 O vacancy", "r²SCAN+rVV10": 0.983, "r²SCAN": 0.934, "PBEsol": 0.91, "LDA": 0.951, "one-shot HSE06": 0.906}, {"member": "2 Dy for Ti and 1 O vacancy", "note": "Its record lists doubts.", "r²SCAN+rVV10": 0.88, "r²SCAN": 0.786, "PBEsol": 0.655, "LDA": 0.772, "one-shot HSE06": 0.698}, {"member": "2 Ga for Ti and 1 O vacancy", "r²SCAN+rVV10": 0.929, "r²SCAN": 0.9, "PBEsol": 0.843, "LDA": 0.832, "one-shot HSE06": 0.876}, {"member": "2 Gd for Ti and 1 O vacancy", "note": "Its record lists doubts.", "r²SCAN+rVV10": 0.822, "r²SCAN": 0.733, "PBEsol": 0.601, "LDA": 0.705, "one-shot HSE06": 0.647}, {"member": "2 In for Ti and 1 O vacancy", "r²SCAN+rVV10": 1.401, "r²SCAN": 1.31, "PBEsol": 1.259, "LDA": 1.328, "one-shot HSE06": 1.217}, {"member": "2 La for Ti and 1 O vacancy", "note": "Its record lists doubts. With the dopants in the middle, the film is 1.3 Å thicker than undoped, so the values that count from there include that swelling, and needn't hold for dilute dopants.", "r²SCAN+rVV10": 0.715, "r²SCAN": 0.543, "PBEsol": 0.443, "LDA": 0.628, "one-shot HSE06": 0.373}, {"member": "2 Lu for Ti and 1 O vacancy", "note": "Its record lists doubts.", "r²SCAN+rVV10": 1.068, "r²SCAN": 0.962, "PBEsol": 0.824, "LDA": 0.976, "one-shot HSE06": 0.858}, {"member": "2 Nd for Ti and 1 O vacancy", "note": "Its record lists doubts. With the dopants in the middle, the film is 1.1 Å thicker than undoped, so the values that count from there include that swelling, and needn't hold for dilute dopants.", "r²SCAN+rVV10": 0.71, "r²SCAN": 0.544, "PBEsol": 0.47, "LDA": 0.668, "one-shot HSE06": 0.43}, {"member": "2 Sc for Ti and 1 O vacancy", "r²SCAN+rVV10": 1.186, "r²SCAN": 1.096, "PBEsol": 1.029, "LDA": 1.129, "one-shot HSE06": 1.023}, {"member": "2 Sm for Ti and 1 O vacancy", "note": "Its record lists doubts. With the dopants in the middle, the film is 1.0 Å thicker than undoped, so the values that count from there include that swelling, and needn't hold for dilute dopants.", "r²SCAN+rVV10": 0.769, "r²SCAN": 0.648, "PBEsol": 0.571, "LDA": 0.734, "one-shot HSE06": 0.589}, {"member": "2 Y for Ti and 1 O vacancy", "note": "Its record lists doubts.", "r²SCAN+rVV10": 0.898, "r²SCAN": 0.809, "PBEsol": 0.684, "LDA": 0.796, "one-shot HSE06": 0.726}, {"member": "1 Ce for Ti", "r²SCAN+rVV10": 2.202, "r²SCAN": 2.151, "PBEsol": 1.934, "LDA": 1.911, "one-shot HSE06": 1.911}, {"member": "1 Ge for Ti", "r²SCAN+rVV10": 0.317, "r²SCAN": 0.299, "PBEsol": 0.284, "LDA": 0.351, "one-shot HSE06": 0.35}, {"member": "1 Hf for Ti", "r²SCAN+rVV10": 0.586, "r²SCAN": 0.571, "PBEsol": 0.556, "LDA": 0.514, "one-shot HSE06": 0.504}, {"member": "1 Si for Ti", "r²SCAN+rVV10": 1.059, "r²SCAN": 1.201, "PBEsol": 0.893, "LDA": 0.804, "one-shot HSE06": 1.412}, {"member": "1 Zr for Ti", "r²SCAN+rVV10": 0.704, "r²SCAN": 0.69, "PBEsol": 0.635, "LDA": 0.589, "one-shot HSE06": 0.601}, {"member": "1 Ta for Ti and 1 N for O", "r²SCAN+rVV10": 0.656, "r²SCAN": 0.622, "PBEsol": 0.68, "LDA": 0.673, "one-shot HSE06": 0.639}], "agreement": {"margin": 0.03, "all methods": {"on_each_member's_sign": {"agree": 23, "disagree": 0}, "on_each_pair's_order": {"agree": 211, "disagree": 25, "too_close_to_tell": 17}}, "r²SCAN against r²SCAN+rVV10": {"on_each_member's_sign": {"agree": 23, "disagree": 0}, "on_each_pair's_order": {"agree": 235, "disagree": 6, "too_close_to_tell": 12}, "mean_difference": -0.0737, "mean_absolute_difference_as_percent_of_the_mean_size": 7.9, "mean_absolute_difference_in_changes_between_members_as_percent_of_their_mean_size": 14.0}, "PBEsol against r²SCAN+rVV10": {"on_each_member's_sign": {"agree": 23, "disagree": 0}, "on_each_pair's_order": {"agree": 224, "disagree": 14, "too_close_to_tell": 15}, "mean_difference": -0.176, "mean_absolute_difference_as_percent_of_the_mean_size": 16.3, "mean_absolute_difference_in_changes_between_members_as_percent_of_their_mean_size": 19.4}, "LDA against r²SCAN+rVV10": {"on_each_member's_sign": {"agree": 23, "disagree": 0}, "on_each_pair's_order": {"agree": 236, "disagree": 6, "too_close_to_tell": 11}, "mean_difference": -0.103, "mean_absolute_difference_as_percent_of_the_mean_size": 9.9, "mean_absolute_difference_in_changes_between_members_as_percent_of_their_mean_size": 16.7}, "one-shot HSE06 against r²SCAN+rVV10": {"on_each_member's_sign": {"agree": 23, "disagree": 0}, "on_each_pair's_order": {"agree": 224, "disagree": 13, "too_close_to_tell": 16}, "mean_difference": -0.138, "mean_absolute_difference_as_percent_of_the_mean_size": 15.8, "mean_absolute_difference_in_changes_between_members_as_percent_of_their_mean_size": 28.9}}}, {"quantity": "the solution energy in the top layer, against the dopants' and the host's own compounds, in eV for each atom of the first-named dopant", "methods_and_checks": ["Single points, in VASP unless another code is named, on r²SCAN+rVV10 structures that the learned potential PET-MAD searched, at 0 K with static nuclei. One-shot HSE06 is HSE06's energy and levels on r²SCAN+rVV10's orbitals, without self-consistency. Each member is in the lowest form that was found to keep its phase and its dopants' depth, and their sites in those needn't be alike. r²SCAN+rVV10's segregation energies, against 4 estimated from annealed surfaces (Y in ZrO2 and Al2O3, Ca in MgO and Mg in Al2O3): 143% off on average (our mark is 50%), and 3 are too large in size; 4 of 4 have the right sign. This missed our marks. Their trends across dopants, and the solution energies, are unchecked. A search with twice the effort, from another seed, found a lower form, by over 0.05 eV a cell, in 3 of 35 of the dopants' depths that keep their phase. The largest gain was 1.05 eV a cell, or 70% of their mean solution energy."], "members": [{"member": "1 Ba for Ti and 1 O vacancy", "note": "Its record lists doubts.", "r²SCAN+rVV10": -0.508, "r²SCAN": -0.47, "PBEsol": -0.615, "LDA": -0.856, "one-shot HSE06": -0.544}, {"member": "1 Be for Ti and 1 O vacancy", "r²SCAN+rVV10": 1.351, "r²SCAN": 1.29, "PBEsol": 1.17, "LDA": 1.274, "one-shot HSE06": 1.221}, {"member": "1 Ca for Ti and 1 O vacancy", "note": "Its record lists doubts. With the dopants in the second layer, the O vacancy has ended at or partly at the top face, so the values there include its own segregation.", "r²SCAN+rVV10": 0.093, "r²SCAN": 0.086, "PBEsol": 0.063, "LDA": 0.04, "one-shot HSE06": -0.007}, {"member": "1 Mg for Ti and 1 O vacancy", "r²SCAN+rVV10": 1.115, "r²SCAN": 1.12, "PBEsol": 1.045, "LDA": 1.032, "one-shot HSE06": 1.135}, {"member": "1 Sr for Ti and 1 O vacancy", "note": "Its record lists doubts.", "r²SCAN+rVV10": -0.499, "r²SCAN": -0.482, "PBEsol": -0.522, "LDA": -0.656, "one-shot HSE06": -0.554}, {"member": "1 Zn for Ti and 1 O vacancy", "r²SCAN+rVV10": 1.25, "r²SCAN": 1.282, "PBEsol": 1.238, "LDA": 1.194, "one-shot HSE06": 1.321}, {"member": "2 Al for Ti and 1 O vacancy", "r²SCAN+rVV10": 0.882, "r²SCAN": 0.85, "PBEsol": 0.874, "LDA": 0.948, "one-shot HSE06": 0.829}, {"member": "2 Dy for Ti and 1 O vacancy", "note": "Its record lists doubts.", "r²SCAN+rVV10": 0.378, "r²SCAN": 0.38, "PBEsol": 0.342, "LDA": 0.3, "one-shot HSE06": 0.328}, {"member": "2 Ga for Ti and 1 O vacancy", "r²SCAN+rVV10": 0.644, "r²SCAN": 0.626, "PBEsol": 0.569, "LDA": 0.579, "one-shot HSE06": 0.582}, {"member": "2 Gd for Ti and 1 O vacancy", "note": "Its record lists doubts.", "r²SCAN+rVV10": 0.33, "r²SCAN": 0.338, "PBEsol": 0.293, "LDA": 0.234, "one-shot HSE06": 0.284}, {"member": "2 In for Ti and 1 O vacancy", "r²SCAN+rVV10": 0.885, "r²SCAN": 0.892, "PBEsol": 0.845, "LDA": 0.834, "one-shot HSE06": 0.871}, {"member": "2 La for Ti and 1 O vacancy", "note": "Its record lists doubts. With the dopants in the middle, the film is 1.3 Å thicker than undoped, so the values that count from there include that swelling, and needn't hold for dilute dopants.", "r²SCAN+rVV10": 0.245, "r²SCAN": 0.239, "PBEsol": 0.189, "LDA": 0.189, "one-shot HSE06": 0.157}, {"member": "2 Lu for Ti and 1 O vacancy", "note": "Its record lists doubts.", "r²SCAN+rVV10": 0.597, "r²SCAN": 0.587, "PBEsol": 0.548, "LDA": 0.551, "one-shot HSE06": 0.523}, {"member": "2 Nd for Ti and 1 O vacancy", "note": "Its record lists doubts. With the dopants in the middle, the film is 1.1 Å thicker than undoped, so the values that count from there include that swelling, and needn't hold for dilute dopants.", "r²SCAN+rVV10": 0.315, "r²SCAN": 0.309, "PBEsol": 0.266, "LDA": 0.274, "one-shot HSE06": 0.263}, {"member": "2 Sc for Ti and 1 O vacancy", "r²SCAN+rVV10": 0.755, "r²SCAN": 0.775, "PBEsol": 0.728, "LDA": 0.653, "one-shot HSE06": 0.755}, {"member": "2 Sm for Ti and 1 O vacancy", "note": "Its record lists doubts. With the dopants in the middle, the film is 1.0 Å thicker than undoped, so the values that count from there include that swelling, and needn't hold for dilute dopants.", "r²SCAN+rVV10": 0.319, "r²SCAN": 0.337, "PBEsol": 0.277, "LDA": 0.194, "one-shot HSE06": 0.269}, {"member": "2 Y for Ti and 1 O vacancy", "note": "Its record lists doubts.", "r²SCAN+rVV10": 0.375, "r²SCAN": 0.38, "PBEsol": 0.346, "LDA": 0.306, "one-shot HSE06": 0.33}, {"member": "1 Ce for Ti", "r²SCAN+rVV10": 1.389, "r²SCAN": 1.417, "PBEsol": 1.29, "LDA": 1.139, "one-shot HSE06": 1.397}, {"member": "1 Ge for Ti", "r²SCAN+rVV10": 0.255, "r²SCAN": 0.232, "PBEsol": 0.215, "LDA": 0.28, "one-shot HSE06": 0.245}, {"member": "1 Hf for Ti", "r²SCAN+rVV10": 0.698, "r²SCAN": 0.672, "PBEsol": 0.656, "LDA": 0.623, "one-shot HSE06": 0.603}, {"member": "1 Si for Ti", "r²SCAN+rVV10": 0.942, "r²SCAN": 1.077, "PBEsol": 0.851, "LDA": 0.766, "one-shot HSE06": 1.273}, {"member": "1 Zr for Ti", "r²SCAN+rVV10": 0.766, "r²SCAN": 0.762, "PBEsol": 0.703, "LDA": 0.636, "one-shot HSE06": 0.702}, {"member": "1 Ta for Ti and 1 N for O", "r²SCAN+rVV10": 0.286, "r²SCAN": 0.264, "PBEsol": 0.335, "LDA": 0.251, "one-shot HSE06": 0.263}], "agreement": {"margin": 0.03, "all methods": {"on_each_member's_sign": {"agree": 22, "disagree": 0, "too_close_to_tell": 1}, "on_each_pair's_order": {"agree": 220, "disagree": 13, "too_close_to_tell": 20}}, "r²SCAN against r²SCAN+rVV10": {"on_each_member's_sign": {"agree": 23, "disagree": 0}, "on_each_pair's_order": {"agree": 242, "disagree": 0, "too_close_to_tell": 11}, "mean_difference": 0.00435, "mean_absolute_difference_as_percent_of_the_mean_size": 3.6, "mean_absolute_difference_in_changes_between_members_as_percent_of_their_mean_size": 6.3}, "PBEsol against r²SCAN+rVV10": {"on_each_member's_sign": {"agree": 23, "disagree": 0}, "on_each_pair's_order": {"agree": 236, "disagree": 3, "too_close_to_tell": 14}, "mean_difference": -0.0503, "mean_absolute_difference_as_percent_of_the_mean_size": 8.4, "mean_absolute_difference_in_changes_between_members_as_percent_of_their_mean_size": 8.0}, "LDA against r²SCAN+rVV10": {"on_each_member's_sign": {"agree": 23, "disagree": 0}, "on_each_pair's_order": {"agree": 227, "disagree": 7, "too_close_to_tell": 19}, "mean_difference": -0.0903, "mean_absolute_difference_as_percent_of_the_mean_size": 15.2, "mean_absolute_difference_in_changes_between_members_as_percent_of_their_mean_size": 15.4}, "one-shot HSE06 against r²SCAN+rVV10": {"on_each_member's_sign": {"agree": 22, "disagree": 0, "too_close_to_tell": 1}, "on_each_pair's_order": {"agree": 235, "disagree": 3, "too_close_to_tell": 15}, "mean_difference": -0.0268, "mean_absolute_difference_as_percent_of_the_mean_size": 9.9, "mean_absolute_difference_in_changes_between_members_as_percent_of_their_mean_size": 13.7}}}, {"quantity": "the solution energy in the middle, against the dopants' and the host's own compounds and free HF and H2O at 0 K, in eV for each atom of the first-named dopant", "methods_and_checks": ["Single points, in VASP unless another code is named, on r²SCAN+rVV10 structures that the learned potential PET-MAD searched, at 0 K with static nuclei. One-shot HSE06 is HSE06's energy and levels on r²SCAN+rVV10's orbitals, without self-consistency. Each member is in the lowest form that was found to keep its phase and its dopants' depth, and their sites in those needn't be alike. r²SCAN+rVV10's segregation energies, against 4 estimated from annealed surfaces (Y in ZrO2 and Al2O3, Ca in MgO and Mg in Al2O3): 143% off on average (our mark is 50%), and 3 are too large in size; 4 of 4 have the right sign. This missed our marks. Their trends across dopants, and the solution energies, are unchecked. A search with twice the effort, from another seed, found a lower form, by over 0.05 eV a cell, in 3 of 35 of the dopants' depths that keep their phase. The largest gain was 1.05 eV a cell, or 70% of their mean solution energy."], "members": [{"member": "1 Al for Ti and 1 F for O", "r²SCAN+rVV10": -0.448, "r²SCAN": -0.437, "PBEsol": -0.289, "LDA": -0.425, "one-shot HSE06": -0.305}, {"member": "1 La for Ti and 1 F for O", "r²SCAN+rVV10": 1.308, "r²SCAN": 1.126, "PBEsol": 1.015, "LDA": 1.156, "one-shot HSE06": 1.064}], "agreement": {"margin": 0.03, "all methods": {"on_each_member's_sign": {"agree": 2, "disagree": 0}, "on_each_pair's_order": {"agree": 1, "disagree": 0}}, "r²SCAN against r²SCAN+rVV10": {"on_each_member's_sign": {"agree": 2, "disagree": 0}, "on_each_pair's_order": {"agree": 1, "disagree": 0}, "mean_difference": -0.0855, "mean_absolute_difference_as_percent_of_the_mean_size": 11.0, "mean_absolute_difference_in_changes_between_members_as_percent_of_their_mean_size": 11.0}, "PBEsol against r²SCAN+rVV10": {"on_each_member's_sign": {"agree": 2, "disagree": 0}, "on_each_pair's_order": {"agree": 1, "disagree": 0}, "mean_difference": -0.067, "mean_absolute_difference_as_percent_of_the_mean_size": 25.7, "mean_absolute_difference_in_changes_between_members_as_percent_of_their_mean_size": 25.7}, "LDA against r²SCAN+rVV10": {"on_each_member's_sign": {"agree": 2, "disagree": 0}, "on_each_pair's_order": {"agree": 1, "disagree": 0}, "mean_difference": -0.0645, "mean_absolute_difference_as_percent_of_the_mean_size": 10.0, "mean_absolute_difference_in_changes_between_members_as_percent_of_their_mean_size": 10.0}, "one-shot HSE06 against r²SCAN+rVV10": {"on_each_member's_sign": {"agree": 2, "disagree": 0}, "on_each_pair's_order": {"agree": 1, "disagree": 0}, "mean_difference": -0.0505, "mean_absolute_difference_as_percent_of_the_mean_size": 22.0, "mean_absolute_difference_in_changes_between_members_as_percent_of_their_mean_size": 22.0}}}, {"quantity": "the solution energy in the top layer, against the dopants' and the host's own compounds and free HF and H2O at 0 K, in eV for each atom of the first-named dopant", "methods_and_checks": ["Single points, in VASP unless another code is named, on r²SCAN+rVV10 structures that the learned potential PET-MAD searched, at 0 K with static nuclei. One-shot HSE06 is HSE06's energy and levels on r²SCAN+rVV10's orbitals, without self-consistency. Each member is in the lowest form that was found to keep its phase and its dopants' depth, and their sites in those needn't be alike. r²SCAN+rVV10's segregation energies, against 4 estimated from annealed surfaces (Y in ZrO2 and Al2O3, Ca in MgO and Mg in Al2O3): 143% off on average (our mark is 50%), and 3 are too large in size; 4 of 4 have the right sign. This missed our marks. Their trends across dopants, and the solution energies, are unchecked. A search with twice the effort, from another seed, found a lower form, by over 0.05 eV a cell, in 3 of 35 of the dopants' depths that keep their phase. The largest gain was 1.05 eV a cell, or 70% of their mean solution energy."], "members": [{"member": "1 Al for Ti and 1 F for O", "r²SCAN+rVV10": -0.599, "r²SCAN": -0.549, "PBEsol": -0.402, "LDA": -0.528, "one-shot HSE06": -0.392}, {"member": "1 La for Ti and 1 F for O", "r²SCAN+rVV10": -0.61, "r²SCAN": -0.587, "PBEsol": -0.476, "LDA": -0.678, "one-shot HSE06": -0.449}], "agreement": {"margin": 0.03, "all methods": {"on_each_member's_sign": {"agree": 2, "disagree": 0}, "on_each_pair's_order": {"agree": 0, "disagree": 0, "too_close_to_tell": 1}}, "r²SCAN against r²SCAN+rVV10": {"on_each_member's_sign": {"agree": 2, "disagree": 0}, "on_each_pair's_order": {"agree": 0, "disagree": 0, "too_close_to_tell": 1}, "mean_difference": 0.0365, "mean_absolute_difference_as_percent_of_the_mean_size": 6.0, "mean_absolute_difference_in_changes_between_members_as_percent_of_their_mean_size": null}, "PBEsol against r²SCAN+rVV10": {"on_each_member's_sign": {"agree": 2, "disagree": 0}, "on_each_pair's_order": {"agree": 0, "disagree": 0, "too_close_to_tell": 1}, "mean_difference": 0.165, "mean_absolute_difference_as_percent_of_the_mean_size": 27.4, "mean_absolute_difference_in_changes_between_members_as_percent_of_their_mean_size": null}, "LDA against r²SCAN+rVV10": {"on_each_member's_sign": {"agree": 2, "disagree": 0}, "on_each_pair's_order": {"agree": 0, "disagree": 0, "too_close_to_tell": 1}, "mean_difference": 0.0015, "mean_absolute_difference_as_percent_of_the_mean_size": 11.5, "mean_absolute_difference_in_changes_between_members_as_percent_of_their_mean_size": null}, "one-shot HSE06 against r²SCAN+rVV10": {"on_each_member's_sign": {"agree": 2, "disagree": 0}, "on_each_pair's_order": {"agree": 0, "disagree": 0, "too_close_to_tell": 1}, "mean_difference": 0.184, "mean_absolute_difference_as_percent_of_the_mean_size": 30.4, "mean_absolute_difference_in_changes_between_members_as_percent_of_their_mean_size": null}}}, {"quantity": "the solution energy in the middle, against the dopants' and the host's own compounds and free H2O at 0 K, in eV for each atom of the first-named dopant", "methods_and_checks": ["Single points, in VASP unless another code is named, on r²SCAN+rVV10 structures that the learned potential PET-MAD searched, at 0 K with static nuclei. One-shot HSE06 is HSE06's energy and levels on r²SCAN+rVV10's orbitals, without self-consistency. Each member is in the lowest form that was found to keep its phase and its dopants' depth, and their sites in those needn't be alike. r²SCAN+rVV10's segregation energies, against 4 estimated from annealed surfaces (Y in ZrO2 and Al2O3, Ca in MgO and Mg in Al2O3): 143% off on average (our mark is 50%), and 3 are too large in size; 4 of 4 have the right sign. This missed our marks. Their trends across dopants, and the solution energies, are unchecked. A search with twice the effort, from another seed, found a lower form, by over 0.05 eV a cell, in 3 of 35 of the dopants' depths that keep their phase. The largest gain was 1.05 eV a cell, or 70% of their mean solution energy."], "members": [{"member": "1 Al for Ti and 1 interstitial H", "r²SCAN+rVV10": -0.016, "r²SCAN": 0.065, "PBEsol": 0.044, "LDA": -0.179, "one-shot HSE06": 0.204}, {"member": "1 La for Ti and 1 interstitial H", "r²SCAN+rVV10": 1.656, "r²SCAN": 1.531, "PBEsol": 1.294, "LDA": 1.364, "one-shot HSE06": 1.468}, {"member": "1 Y for Ti and 1 interstitial H", "r²SCAN+rVV10": 0.763, "r²SCAN": 0.824, "PBEsol": 0.664, "LDA": 0.37, "one-shot HSE06": 0.834}], "agreement": {"margin": 0.03, "all methods": {"on_each_member's_sign": {"agree": 2, "disagree": 1}, "on_each_pair's_order": {"agree": 3, "disagree": 0}}, "r²SCAN against r²SCAN+rVV10": {"on_each_member's_sign": {"agree": 2, "disagree": 0, "too_close_to_tell": 1}, "on_each_pair's_order": {"agree": 3, "disagree": 0}, "mean_difference": 0.00567, "mean_absolute_difference_as_percent_of_the_mean_size": 11.0, "mean_absolute_difference_in_changes_between_members_as_percent_of_their_mean_size": 12.3}, "PBEsol against r²SCAN+rVV10": {"on_each_member's_sign": {"agree": 2, "disagree": 0, "too_close_to_tell": 1}, "on_each_pair's_order": {"agree": 3, "disagree": 0}, "mean_difference": -0.134, "mean_absolute_difference_as_percent_of_the_mean_size": 21.4, "mean_absolute_difference_in_changes_between_members_as_percent_of_their_mean_size": 25.2}, "LDA against r²SCAN+rVV10": {"on_each_member's_sign": {"agree": 2, "disagree": 0, "too_close_to_tell": 1}, "on_each_pair's_order": {"agree": 3, "disagree": 0}, "mean_difference": -0.283, "mean_absolute_difference_as_percent_of_the_mean_size": 34.8, "mean_absolute_difference_in_changes_between_members_as_percent_of_their_mean_size": 13.8}, "one-shot HSE06 against r²SCAN+rVV10": {"on_each_member's_sign": {"agree": 2, "disagree": 0, "too_close_to_tell": 1}, "on_each_pair's_order": {"agree": 3, "disagree": 0}, "mean_difference": 0.0343, "mean_absolute_difference_as_percent_of_the_mean_size": 19.7, "mean_absolute_difference_in_changes_between_members_as_percent_of_their_mean_size": 24.4}}}, {"quantity": "the solution energy in the top layer, against the dopants' and the host's own compounds and free H2O at 0 K, in eV for each atom of the first-named dopant", "methods_and_checks": ["Single points, in VASP unless another code is named, on r²SCAN+rVV10 structures that the learned potential PET-MAD searched, at 0 K with static nuclei. One-shot HSE06 is HSE06's energy and levels on r²SCAN+rVV10's orbitals, without self-consistency. Each member is in the lowest form that was found to keep its phase and its dopants' depth, and their sites in those needn't be alike. r²SCAN+rVV10's segregation energies, against 4 estimated from annealed surfaces (Y in ZrO2 and Al2O3, Ca in MgO and Mg in Al2O3): 143% off on average (our mark is 50%), and 3 are too large in size; 4 of 4 have the right sign. This missed our marks. Their trends across dopants, and the solution energies, are unchecked. A search with twice the effort, from another seed, found a lower form, by over 0.05 eV a cell, in 3 of 35 of the dopants' depths that keep their phase. The largest gain was 1.05 eV a cell, or 70% of their mean solution energy."], "members": [{"member": "1 Al for Ti and 1 interstitial H", "r²SCAN+rVV10": -0.223, "r²SCAN": -0.141, "PBEsol": -0.058, "LDA": -0.227, "one-shot HSE06": -0.012}, {"member": "1 La for Ti and 1 interstitial H", "r²SCAN+rVV10": -0.306, "r²SCAN": -0.203, "PBEsol": -0.224, "LDA": -0.554, "one-shot HSE06": -0.047}, {"member": "1 Y for Ti and 1 interstitial H", "r²SCAN+rVV10": 0.082, "r²SCAN": 0.225, "PBEsol": 0.141, "LDA": -0.298, "one-shot HSE06": 0.268}], "agreement": {"margin": 0.03, "all methods": {"on_each_member's_sign": {"agree": 1, "disagree": 1, "too_close_to_tell": 1}, "on_each_pair's_order": {"agree": 2, "disagree": 1}}, "r²SCAN against r²SCAN+rVV10": {"on_each_member's_sign": {"agree": 3, "disagree": 0}, "on_each_pair's_order": {"agree": 3, "disagree": 0}, "mean_difference": 0.109, "mean_absolute_difference_as_percent_of_the_mean_size": 53.7, "mean_absolute_difference_in_changes_between_members_as_percent_of_their_mean_size": 15.7}, "PBEsol against r²SCAN+rVV10": {"on_each_member's_sign": {"agree": 3, "disagree": 0}, "on_each_pair's_order": {"agree": 3, "disagree": 0}, "mean_difference": 0.102, "mean_absolute_difference_as_percent_of_the_mean_size": 50.1, "mean_absolute_difference_in_changes_between_members_as_percent_of_their_mean_size": 27.3}, "LDA against r²SCAN+rVV10": {"on_each_member's_sign": {"agree": 2, "disagree": 1}, "on_each_pair's_order": {"agree": 2, "disagree": 1}, "mean_difference": -0.211, "mean_absolute_difference_as_percent_of_the_mean_size": 103.4, "mean_absolute_difference_in_changes_between_members_as_percent_of_their_mean_size": 96.9}, "one-shot HSE06 against r²SCAN+rVV10": {"on_each_member's_sign": {"agree": 2, "disagree": 0, "too_close_to_tell": 1}, "on_each_pair's_order": {"agree": 3, "disagree": 0}, "mean_difference": 0.219, "mean_absolute_difference_as_percent_of_the_mean_size": 107.4, "mean_absolute_difference_in_changes_between_members_as_percent_of_their_mean_size": 18.8}}}]}